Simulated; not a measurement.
{"formula": "Ca4FeGa3O10", "space_group": "P2_1/c", "property": "relaxed structure and formation energy", "method": {"name": "r²SCAN+U (U = 2.5 eV on Fe)", "program": "dft", "known_error": "On oxides and halides with a U in our tests, it missed measured formation enthalpies by 0.03 eV per atom and volumes by 1% on average. Its competing phases and elements may have used any of our builds. Put on one zero, their energies agreed within 0.13 meV per atom in nine of ten, but about one magnetic run in fifty ended in another state."}, "notes": ["A learned potential took the relaxation's first steps, and DFT finished it. No distortion of lower symmetry was looked for, except any that an order of spins or orbitals brings, so the crystal may be unstable against one.", "The hull is built from a list of measured and predicted phases of these elements, in the same method. Most of those were relaxed by a learned potential and then loosely by DFT, which in a few left the potential's cell as it was.", "The energies of the metals with a U, and of O₂, F₂ and Cl₂, each have a shift that is fitted to measured formation enthalpies.", "A label such as Ca1 counts that element's sites, in the structure's order.", "The formation energy is relative to fcc Ca, Fe's fitted energy, α-Ga and O₂'s fitted energy.", "Our list of phases has no other structure of this formula, so none was compared.", "The relaxed crystal is itself among the listed phases, one from the Materials Project.", "Its gap is called direct or indirect in the zone of the magnetic cell, which is twice as large as the crystal's primitive cell and folds its bands.", "In our tests on oxides, the gap in r²SCAN with a U missed measured ones by 0.5 eV on average, and was about as often too wide as too narrow.", "r²SCAN+U can choose the wrong magnetic order, or give one to a crystal that really has none."], "values": {"formation_energy_eV_per_atom": -2.652, "energy_above_hull_meV_per_atom": 8, "band_gap_eV": 2.62, "gap_is_direct": false, "least_direct_gap_eV": 2.64, "density_g_per_cm3": 4.42, "volume_Å3_per_atom": 12.22, "magnetic_order": "antiferromagnetic", "kind_of_order_is_decided_in_this_method": true, "net_moment_μB_per_formula_unit": 0.0, "dimensions_of_bonding": 3, "is_polar": false, "nearest_neighbours_Å": {"Ga–O": 1.82, "Fe–O": 1.97, "Ca–O": 2.3}, "neighbours": {"Ca1 and Ca2": "8 O at 2.30 to 3.02 Å [1 more O at 3.41 Å]", "Fe": "6 O (2 at 1.97, 2 at 1.99 and 2 at 2.13 Å) [FeO₆ octahedron, angles 86 to 94°]", "Ga1": "6 O (2 at 1.93, 2 at 1.95 and 2 at 2.11 Å) [GaO₆ octahedron, angles 86 to 94°]", "Ga2": "4 O (2 at 1.82, 1 at 1.89 and 1 at 1.90 Å) [GaO₄ tetrahedron, angles 106 to 120°]", "O1": "1 Ga at 1.82 Å, 1 Fe at 2.13 Å and 3 Ca (1 at 2.31, 1 at 2.49 and 1 at 3.02 Å)", "O2 and O4": "1 Ga at 1.93 to 1.95 Å, 1 Fe at 1.97 to 1.99 Å (Ga–O–Fe 165°) and 4 Ca at 2.42 to 2.72 Å", "O3": "2 Ga at 1.82 and 2.11 Å and 3 Ca (1 at 2.30, 1 at 2.49 and 1 at 3.01 Å)", "O5": "2 Ga at 1.89 and 1.90 Å (126° apart) and 2 Ca at 2.34 Å"}, "shortest_distances_of_other_pairs_Å": {"Ca–Ga": 3.03, "Ca–Fe": 3.03, "Ca–Ca": 3.17, "Ga–Ga": 3.37, "Fe–Ga": 3.69}, "lowest_mixture_of_other_formulas": [{"formula": "Ca2FeGaO5", "space_group": "Pnma", "share_of_atoms": 0.5, "formation_energy_eV_per_atom": -2.595, "structure_is_from": "the Materials Project"}, {"formula": "Ca3Ga4O9", "space_group": "Cmm2", "share_of_atoms": 0.444, "formation_energy_eV_per_atom": -2.653, "structure_is_from": "the Materials Project"}, {"formula": "CaO", "space_group": "Fm-3m", "share_of_atoms": 0.056, "formation_energy_eV_per_atom": -3.293, "structure_is_from": "the Materials Project"}], "energy_above_that_mixture_meV_per_atom": 8}, "structure": {"cell": {"a": 5.596, "b": 5.384, "c": 15.632, "beta": 110.94}, "sites": [["Ca", "4e", 0.0823, 0.0198, 0.6082], ["Ca", "4e", 0.3664, 0.0199, 0.892], ["Fe", "2a", 0, 0, 0], ["Ga", "2d", 0.5, 0, 0.5], ["Ga", "4e", 0.3192, 0.5487, 0.7505], ["O", "4e", 0.0678, 0.0306, 0.1426], ["O", "4e", 0.2542, 0.7351, 0.0157], ["O", "4e", 0.2841, 0.0302, 0.3585], ["O", "4e", 0.2831, 0.2391, 0.0161], ["O", "4e", 0.3779, 0.6042, 0.25]], "relaxed_in": "r²SCAN+U (U = 2.5 eV on Fe)", "before_relaxation": {"source": "a calculated one from the Materials Project", "space_group": "P2_1/c", "cell": {"a": 5.668, "b": 5.444, "c": 15.854, "beta": 110.94}, "sites": [["Ca", "4e", 0.0814, 0.0202, 0.6085], ["Ca", "4e", 0.3648, 0.021, 0.8916], ["Fe", "2a", 0, 0, 0], ["Ga", "2d", 0.5, 0, 0.5], ["Ga", "4e", 0.3196, 0.5521, 0.7502], ["O", "4e", 0.0684, 0.0271, 0.1419], ["O", "4e", 0.2492, 0.7304, 0.0156], ["O", "4e", 0.2828, 0.0279, 0.3577], ["O", "4e", 0.2866, 0.2336, 0.0157], ["O", "4e", 0.3755, 0.5995, 0.25]]}}, "notes_on_the_results": {"notes": ["Through its 8 O, Ca1 shares faces with 3 Ca, 2 Fe and 1 Ga, edges with 2 Ga, and corners with 9 Ca and 3 Ga. Through its 8 O, Ca2 shares faces with 3 Ca, 1 Fe and 2 Ga, edges with 1 Fe and 1 Ga, and corners with 9 Ca and 3 Ga. Through its 6 O, Fe shares faces with 6 Ca, edges with 2 Ca, and corners with 6 Ga. Through its 6 O, Ga1 shares faces with 6 Ca, edges with 2 Ca, and corners with 4 Fe and 2 Ga (Ga–O–Ga 138°). Through its 4 O, Ga2 shares edges with 2 Ca, and corners with 6 Ca, 1 Fe and 3 Ga (Ga–O–Ga 126 to 138°).", "Occupations of the d shells' natural orbitals, out of 1 for each spin, with U = 2.5 eV on Fe: Fe, majority 1.00 × 3, 0.99 × 2 and minority 0.28, 0.23, 0.12, 0.10 × 2."]}, "run_times": {"relaxation_and_ground_state": ["The learned potential PET-OMat, first guess at the structure, which DFT may not use (36 atoms): 13 s on 4 vCPUs (AMD EPYC).", "r²SCAN+U single point, 16 runs (spin-polarised): from 11 s (36 atoms, 24 k-points, light settings) to 78 s (72 atoms, 48 k-points) on 16 vCPUs, summing to 6.3 min.", "r²SCAN+U single point (36 atoms, 24 k-points, light settings): 18 s on 4 vCPUs (AMD EPYC).", "r²SCAN+U relaxation, 2 runs (36 atoms, spin-polarised): 27 s (24 k-points, 5 steps) and 86 s (50 k-points, 9 steps) on 16 vCPUs (AMD EPYC).", "r²SCAN+U search for the lowest filling of the orbitals (36 atoms, 9 k-points, spin-polarised, light settings): 64 s on 4 vCPUs (AMD EPYC).", "r²SCAN+U single point with band energies, 3 runs (72 atoms, 48 k-points, spin-polarised): from 86 s (bands at 15 k-points) to 3.5 min (bands at 87 k-points) on 16 vCPUs (AMD EPYC), summing to 7.3 min.", "Together these used 4.2 vCPU-hours."]}}